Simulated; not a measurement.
{"material": "amorphous Si₃₉Bi₃₃Pb₂₈ oxide", "nominal_atomic_percent": {"Bi": 12.92, "O": 60.86, "Pb": 10.96, "Si": 15.26}, "how_its_cells_were_made": "The learned potential PET-MAD-S 1.6 cooled 6 melts of about 98 atoms (starting temperature 3800 to 4300 K) at 83 to 95 K/ps, with its pressure corrected to DFT's, to 45% of their starting temperature, and then to 300 K in a few ps. VASP, in r²SCAN+rVV10 without spin, then relaxed each glass's atoms and volume at 0 K. Springs kept the hot anions from pairing. So fast a quench leaves more disorder than a real glass has, and the composition may really crystallise or unmix.", "cell": "Number 6 of 6. One cell's values scatter about the glass's.", "atoms_in_the_cell": {"Bi": 12, "O": 59, "Pb": 11, "Si": 15}, "structure": {"method": "A learned potential's quench, last relaxed in r²SCAN+rVV10 by our DFT code.", "cubic_cell_side_angstrom": 11.641, "positions_angstrom": {"Bi": [[10.23, 6.16, 7.51], [1.15, 11.61, 7.98], [9.13, 10.14, 7.96], [0.27, 9.79, 10.95], [1.23, 11.58, 3.17], [6.24, 7.93, 6.94], [5.02, 10.16, 4.07], [7.52, 4.44, 3.49], [4.15, 5.04, 7.57], [8.61, 7.9, 10.54], [6.89, 1.84, 6.67], [3.65, 0.44, 1.02]], "O": [[3.45, 1.84, 9.54], [6.89, 5.26, 1.5], [8.2, 0.61, 8.96], [7.3, 10.72, 10.85], [4.0, 11.02, 5.82], [4.9, 0.33, 7.98], [0.74, 3.6, 4.02], [8.09, 1.73, 11.41], [5.91, 1.27, 10.18], [1.71, 1.57, 1.84], [11.42, 4.34, 8.13], [3.09, 9.0, 3.31], [9.7, 7.94, 3.82], [1.81, 8.86, 9.71], [9.37, 6.1, 9.81], [4.45, 4.3, 9.5], [8.26, 0.85, 2.73], [4.49, 9.74, 1.19], [10.11, 9.43, 9.74], [5.86, 0.43, 1.76], [1.17, 5.52, 1.65], [9.55, 4.84, 5.56], [6.35, 10.1, 6.65], [1.37, 1.23, 5.1], [6.45, 2.83, 2.51], [0.0, 7.31, 0.05], [0.2, 9.18, 4.81], [0.07, 6.68, 5.87], [5.47, 3.33, 6.65], [4.98, 8.2, 5.15], [0.67, 11.59, 9.99], [2.38, 4.04, 7.12], [9.31, 3.95, 2.6], [11.0, 1.34, 3.53], [10.55, 10.24, 2.77], [10.73, 0.02, 7.67], [10.74, 2.48, 5.85], [3.51, 0.18, 3.26], [2.46, 7.81, 1.0], [8.15, 2.67, 5.04], [1.85, 3.86, 9.71], [3.98, 11.04, 10.34], [2.99, 6.81, 8.51], [6.12, 0.89, 4.41], [8.74, 3.02, 7.47], [7.36, 7.26, 2.97], [1.41, 8.58, 7.14], [4.84, 6.72, 2.38], [0.89, 2.04, 8.03], [7.84, 7.53, 5.61], [7.68, 9.7, 3.99], [7.75, 8.32, 8.7], [4.3, 9.32, 7.98], [3.6, 3.27, 0.15], [6.51, 7.68, 0.42], [0.3, 6.84, 8.84], [10.39, 8.6, 6.96], [2.06, 10.4, 1.21], [0.37, 7.92, 2.56]], "Pb": [[11.01, 5.42, 3.76], [3.72, 1.65, 5.09], [10.14, 1.91, 9.04], [2.49, 3.72, 2.26], [3.54, 6.93, 4.12], [6.97, 9.98, 1.24], [11.31, 5.33, 10.63], [9.86, 2.05, 1.53], [9.25, 11.39, 4.41], [6.3, 3.45, 0.13], [4.2, 8.74, 10.17]], "Si": [[1.0, 7.08, 1.29], [1.22, 3.6, 8.18], [8.09, 8.15, 4.13], [0.16, 2.24, 4.65], [4.55, 0.65, 9.54], [6.67, 1.25, 2.9], [0.12, 8.28, 6.17], [4.86, 10.56, 7.15], [3.32, 3.34, 10.2], [1.65, 7.69, 8.53], [7.44, 0.62, 10.41], [10.99, 8.85, 3.42], [3.06, 9.16, 1.69], [6.32, 6.78, 1.75], [9.35, 3.3, 5.99]]}}, "density": {"method": "The volume that VASP's r²SCAN+rVV10 gave after the learned potential's quench.", "known_error": "It was 4% from the measured density (root mean square) in 45 oxide glasses and dense films.", "g_per_cm3": 6.48}, "thermal_conductivity": {"method": "Calculated by the harmonic theory of Allen and Feldman, in r²SCAN+rVV10 without spin, by our plane-wave PAW DFT code. That relaxed the cell's atoms again at its volume, to 0.003 eV/Å, and found its force constants by perturbation theory, at 500 eV and Γ. They were interpolated to 4×4×4 wavevectors, with the long-ranged forces of the Born charges. A mode's diffusivity sums its couplings to the others by the heat flux, and we gave that sum's delta function a Gaussian's standard deviation of 1 meV, which is four spacings of the lower half of the modes. The modes have Bose–Einstein statistics, and the structure is frozen at every temperature. Anharmonicity, the long free paths of sound waves, any electrons' heat and a film's interfaces are left out.", "known_error": "It usually reads low, and it failed its check on films. For about 55 bulk oxide glasses at room temperature, it gave a median 0.8 of the measured value, and 0.65 to 1.1 for eight in ten. About a quarter of those were measured as diffusivities, which we multiplied by our own heat capacities. For 19 oxide and nitride films the median was 0.8 too, but that range was 0.5 to 1.6, and it predicted the changes between one laboratory's films no better than assuming none. In–Zn and In–Ga–Zn oxides read 0.45 to 0.75, and no oxide of Hf or Zr could be checked. Other temperatures are nearly unchecked, and the cold values can be much lower still, as Si₃N₄'s was at 100 K.", "at_300_k_w_per_m_k": 0.406, "along_x_y_and_z_at_300_k_w_per_m_k": [0.431, 0.398, 0.387], "by_temperature_w_per_m_k": {"100 K": 0.234, "150 K": 0.302, "200 K": 0.349, "250 K": 0.382, "300 K": 0.406, "400 K": 0.437, "500 K": 0.455, "600 K": 0.467}}, "dielectric_response": {"method": "Perturbation theory in r²SCAN+rVV10 by our DFT code, on a shifted 2×2×2 mesh, with the ions' part from the harmonic modes at Γ. One soft mode can dominate that part in a cell.", "known_error": "These weren't themselves checked against measurements. In 356 oxide cells both constants were a median 2% above those of a method in VASP, whose static constant erred by about 25% against measured oxides. That one was 1.6 to 1.8 times too high for five of nine films with much La or Zr, and only 0.4 to 0.6 of the four highest measured constants, those of Nb₂O₅, SrTa₂O₆, LaLuO₃ and a bismuth borate.", "electronic_dielectric_constant": 3.92, "static_dielectric_constant": 17.1, "mean_born_charges_e": {"Bi": 3.85, "O": -2.18, "Pb": 2.93, "Si": 3.35}}, "run_times": ["r²SCAN+rVV10 relaxation, perturbation theory with a field and Allen–Feldman sums in our DFT code (97 atoms): 638 s on 16 vCPUs (AMD EPYC)."]}